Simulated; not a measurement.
{"material": "amorphous SiO₂/largely crystalline HfO₂ with an oxide layer of 75% Mg and 25% Pr", "family": "dipole layers between amorphous silica and largely crystalline hafnia", "design": {"dopant": "Mg", "codopant": "Pr", "share": 25}, "added_cations_1e14_per_cm2": {"Mg": 5.44, "Pr": 1.81}, "method": "Learned potentials made this structure. NEP89 quenched the two films, and PET-MAD relaxed them, and then, with every mass set to 25 u, melted the middle of the stack at 5000 K, held it at 3200 K for 4.5 ps, cooled it to 1400 K in 9 ps and then to 100 K, and relaxed it. r²SCAN in our DFT code at 500 eV (PAW, Γ point, dipole correction) then relaxed it for up to 12 steps, towards 0.12 eV/Å. Atoms tagged 0 stayed where the potentials put them, and those tagged 2 moved as one body. The undoped stacks' and crystalline oxides' values were calculated beforehand in our DFT code, with the same PAW files. A threshold shift is the vacuum step of a blank, which is the same stack with a layer of HfO₂, less this stack's. The learned potential is poor for open 4f shells, so it melted La in place of Pr, and only the DFT relaxation tells the two apart. There Pr is trivalent, with its 4f electrons held in the core, so their levels are left out of the gap.", "check_against_measurements": "This method missed its check: for six elements, differences between mean shifts were 0.32 V off, where 0.25 was allowed and predicting no change gives 0.44. That supports a large change's direction, and not its size. The other quantities are unchecked. No measured shift was compared for Pr.", "limits": "There is no silicon channel, gate metal or fixed charge, and the layer was put at the interface by hand. The potentials have no explicit long-range electrostatics. PET-MAD's energies favour large dipoles more than r²SCAN's do, so it probably exaggerates differences between layers. The slab's free faces can set its gap. The melt's height is fixed by an assumed volume for each oxide, which the added thickness mostly repeats.", "note": "This is one small glass. Its step scatters from glass to glass by 0.6 to 1.2 V, depending on the layer, so only the mean of many is a prediction. A state's shares are as our DFT code divides it among the atoms, and another division would give other shares.", "caution": "Some of these results are doubtful; see the notes after them.", "zero_of_the_shifts": "The blank only adds HfO₂ to HfO₂, which should shift nothing, yet its vacuum step lies 0.26 ± 0.05 V from that of the stack with no layer, for an unknown cause. So the zero of these shifts is unsure by about that much, and those from the blank were mostly more negative than the measured ones.", "threshold_shift_of_all_cells_V": {"mean": -0.412, "standard_error": 0.072, "cells": 128, "mean_from_the_stack_with_no_layer": -0.147}, "r2SCAN": {"vacuum_step_hafnia_less_silica_eV": 0.121, "slab_gap_eV": 3.638, "highest_filled_state_shares": {"O": 0.95, "Si": 0.0, "Hf": 0.03, "Mg": 0.01, "Pr": 0.01}, "lowest_empty_state_shares": {"O": 0.65, "Si": 0.13, "Hf": 0.03, "Mg": 0.13, "Pr": 0.06}, "threshold_shift_V": -1.766, "largest_force_left_eV_per_angstrom": 0.085, "dopants": {"Mg": {"effective_coordination_number": 4.05, "oxygen_bond_angstrom": 2.025, "share_of_its_oxygens_on_Si": 0.59, "share_of_its_oxygens_on_Hf": 0.47}, "Pr": {"effective_coordination_number": 4.79, "oxygen_bond_angstrom": 2.362, "share_of_its_oxygens_on_Si": 0.4, "share_of_its_oxygens_on_Hf": 0.5}}, "Si_O_Si_bridges": 41, "oxygens_on_one_Si": 14, "O_O_bonds": 0}, "structure_from_the_learned_potentials": {"cell_angstrom": [10.5, 10.5, 28.0], "elements": "O O O O O O Si Si Si O O O Si O Si Si Si Si O O O O O Si O O O Si O O Si O O O Si O O O Si O O Si O O O O O Si Si O Si O O O O O Si O O Si O Si O Si Si Si O O Si O O O O Hf Hf O Hf Hf O O Hf O O O Hf O O O O O O O Hf O Hf O O O O O Hf Hf O O O Hf Hf Hf O Hf O Hf O O O Hf O Hf O O O O O Hf O O O O O Hf O O Hf O Hf O O O Hf O O Hf Hf O O Mg Mg Mg O Mg O O O O Pr Mg O O Pr O Mg", "tags": "11001100000011010001100001110101101101101100000100001011100001010101011112222112122221212122212121222122211211112112121221211112221211111111221211111111111111111", "positions_angstrom": [[3.875, 7.762, 10.374], [3.283, 5.239, 10.378], [2.245, 6.961, 5.823], [9.739, 0.756, 5.036], [1.416, 1.12, 10.985], [5.909, 10.37, 10.432], [4.377, 3.445, 6.604], [8.325, 4.834, 6.385], [2.793, 5.748, 6.751], [3.972, 4.904, 5.972], [1.731, 2.239, 8.675], [9.006, 8.667, 5.364], [5.762, 9.384, 16.051], [6.172, 8.224, 14.86], [6.05, 4.673, 8.613], [6.604, 0.465, 11.759], [5.438, 9.182, 6.441], [8.047, 7.608, 6.161], [8.058, 1.578, 6.807], [3.37, 2.734, 10.824], [6.86, 6.938, 12.753], [2.16, 9.079, 7.574], [0.265, 2.458, 6.613], [9.608, 6.411, 8.396], [4.755, 3.789, 8.165], [6.938, 4.036, 9.828], [2.089, 5.29, 15.253], [1.161, 9.984, 11.134], [3.973, 8.956, 5.765], [0.62, 3.52, 13.92], [6.451, 1.424, 6.685], [8.132, 0.962, 11.655], [2.504, 4.532, 12.646], [10.213, 9.863, 7.244], [3.195, 8.117, 11.826], [4.444, 8.136, 12.872], [1.187, 9.284, 5.166], [5.572, 6.056, 9.379], [3.601, 4.146, 11.547], [9.506, 5.06, 7.497], [9.346, 6.103, 9.929], [2.131, 4.049, 14.216], [5.422, 9.258, 8.084], [1.712, 4.614, 7.223], [3.032, 2.526, 6.491], [6.487, 8.022, 6.034], [5.645, 2.652, 5.973], [3.986, 6.431, 9.516], [9.346, 2.083, 5.947], [3.34, 6.514, 8.064], [2.411, 8.58, 6.038], [6.914, 4.845, 7.232], [6.738, 9.644, 12.748], [8.411, 7.38, 7.77], [0.701, 9.491, 9.68], [0.056, 9.567, 12.172], [2.58, 1.663, 9.916], [0.404, 7.352, 8.167], [8.251, 6.157, 5.448], [1.647, 2.975, 7.245], [6.047, 0.08, 5.881], [5.998, 8.254, 13.247], [5.942, 1.275, 8.218], [6.058, 3.162, 13.084], [10.173, 9.781, 5.622], [5.171, 0.09, 9.021], [8.738, 3.546, 5.463], [3.636, 0.572, 9.337], [0.667, 8.96, 8.187], [10.077, 3.286, 11.252], [1.951, 7.219, 12.218], [5.081, 4.276, 12.197], [5.87, 3.025, 14.647], [2.043, 4.408, 21.431], [9.04, 4.402, 21.437], [0.292, 0.266, 21.14], [0.297, 6.991, 22.533], [9.166, 5.375, 17.702], [7.571, 6.661, 17.843], [7.295, 5.517, 21.152], [0.979, 0.121, 15.638], [7.295, 0.268, 21.146], [5.546, 5.848, 22.964], [0.276, 2.988, 20.948], [3.793, 1.738, 22.532], [2.442, 7.193, 17.728], [2.042, 0.598, 22.95], [5.326, 1.825, 18.032], [5.54, 3.036, 22.917], [2.157, 9.319, 19.347], [2.052, 8.291, 22.896], [3.811, 8.24, 20.944], [0.288, 1.74, 22.532], [9.886, 6.391, 13.071], [3.802, 6.993, 22.532], [3.188, 2.866, 14.399], [9.047, 8.289, 22.91], [4.314, 5.713, 16.759], [2.047, 5.852, 22.956], [2.035, 3.038, 22.898], [5.547, 9.653, 21.428], [0.368, 8.535, 18.721], [9.043, 0.593, 22.957], [3.796, 0.268, 21.138], [5.552, 8.29, 22.907], [7.093, 2.625, 18.81], [7.166, 8.435, 18.799], [5.546, 4.402, 21.44], [7.009, 9.339, 17.046], [3.536, 2.58, 18.921], [2.781, 0.757, 16.033], [4.341, 1.946, 15.813], [5.538, 0.593, 22.955], [1.847, 1.638, 18.958], [5.397, 7.027, 19.007], [7.291, 1.739, 22.539], [8.766, 1.628, 18.718], [9.042, 9.652, 21.43], [4.407, 8.773, 16.77], [9.05, 5.846, 22.961], [3.801, 2.989, 20.951], [0.314, 4.143, 17.273], [3.799, 5.515, 21.147], [3.878, 8.357, 18.784], [5.503, 9.548, 19.329], [9.061, 4.158, 19.318], [5.52, 4.137, 19.316], [9.034, 3.036, 22.915], [7.289, 2.986, 20.954], [2.045, 9.657, 21.424], [9.002, 9.181, 19.293], [0.293, 5.514, 21.146], [5.861, 5.463, 17.852], [0.344, 9.468, 17.054], [0.075, 2.517, 18.628], [0.018, 1.694, 16.704], [10.152, 0.996, 14.1], [7.351, 3.959, 17.327], [2.367, 5.148, 17.321], [2.334, 4.329, 19.218], [0.291, 8.239, 20.947], [7.299, 6.993, 22.539], [8.446, 6.827, 14.244], [7.301, 8.238, 20.949], [5.469, 0.292, 15.37], [8.984, 10.174, 13.159], [8.246, 2.887, 10.958], [0.55, 8.066, 13.446], [9.152, 8.592, 14.336], [6.77, 5.365, 11.384], [7.471, 3.829, 12.596], [2.667, 9.621, 11.605], [8.886, 5.479, 15.631], [5.753, 1.722, 12.328], [0.43, 5.334, 11.378], [0.338, 2.087, 12.547], [1.704, 8.895, 14.754], [3.386, 3.337, 17.074], [9.344, 2.99, 15.35], [10.402, 6.703, 18.298], [2.879, 7.865, 15.869]]}, "structure_after_r2SCAN": {"cell_angstrom": [10.5, 10.5, 28.0], "elements": "O O O O O O Si Si Si O O O Si O Si Si Si Si O O O O O Si O O O Si O O Si O O O Si O O O Si O O Si O O O O O Si Si O Si O O O O O Si O O Si O Si O Si Si Si O O Si O O O O Hf Hf O Hf Hf O O Hf O O O Hf O O O O O O O Hf O Hf O O O O O Hf Hf O O O Hf Hf Hf O Hf O Hf O O O Hf O Hf O O O O O Hf O O O O O Hf O O Hf O Hf O O O Hf O O Hf Hf O O Mg Mg Mg O Mg O O O O Pr Mg O O Pr O Mg", "tags": "11001100000011010001100001110101101101101100000100001011100001010101011112222112122221212122212121222122211211112112121221211112221211111111221211111111111111111", "positions_angstrom": [[3.8, 7.699, 10.427], [3.289, 5.184, 10.325], [2.245, 6.961, 5.823], [9.739, 0.756, 5.036], [1.415, 1.084, 10.976], [5.85, 10.374, 10.404], [4.377, 3.445, 6.604], [8.325, 4.834, 6.385], [2.793, 5.748, 6.751], [3.972, 4.904, 5.972], [1.731, 2.239, 8.675], [9.006, 8.667, 5.364], [5.455, 9.362, 15.984], [5.959, 8.136, 14.863], [6.05, 4.673, 8.613], [6.362, 0.369, 11.84], [5.438, 9.182, 6.441], [8.047, 7.608, 6.161], [8.058, 1.578, 6.807], [3.329, 2.701, 10.83], [6.618, 6.853, 12.761], [2.16, 9.079, 7.574], [0.265, 2.458, 6.613], [9.608, 6.411, 8.396], [4.755, 3.789, 8.165], [6.882, 4.017, 9.855], [1.818, 5.368, 15.134], [1.119, 9.962, 11.14], [3.973, 8.956, 5.765], [0.429, 3.621, 13.772], [6.451, 1.424, 6.685], [7.904, 0.834, 11.823], [2.38, 4.554, 12.572], [10.213, 9.863, 7.244], [2.993, 7.995, 11.828], [4.11, 7.828, 13.002], [1.187, 9.284, 5.166], [5.565, 6.071, 9.347], [3.518, 4.128, 11.526], [9.506, 5.06, 7.497], [9.37, 6.089, 9.92], [1.948, 4.095, 14.147], [5.422, 9.258, 8.084], [1.712, 4.614, 7.223], [3.032, 2.526, 6.491], [6.487, 8.022, 6.034], [5.645, 2.652, 5.973], [3.978, 6.408, 9.516], [9.346, 2.083, 5.947], [3.34, 6.514, 8.064], [2.411, 8.58, 6.038], [6.914, 4.845, 7.232], [6.242, 9.514, 12.721], [8.411, 7.38, 7.77], [0.68, 9.491, 9.674], [-0.027, 9.613, 12.154], [2.562, 1.636, 9.909], [0.404, 7.352, 8.167], [8.251, 6.157, 5.448], [1.647, 2.975, 7.245], [6.047, 0.08, 5.881], [5.674, 8.103, 13.264], [5.942, 1.275, 8.218], [5.888, 3.074, 13.123], [10.173, 9.781, 5.622], [5.144, 0.093, 9.001], [8.738, 3.546, 5.463], [3.603, 0.554, 9.296], [0.667, 8.96, 8.187], [9.929, 3.124, 11.204], [1.658, 7.184, 12.085], [4.971, 4.232, 12.235], [5.658, 2.968, 14.677], [1.64, 4.404, 21.326], [8.637, 4.398, 21.333], [-0.112, 0.263, 21.035], [-0.106, 6.988, 22.428], [8.746, 5.381, 17.595], [7.171, 6.683, 17.712], [6.891, 5.514, 21.048], [0.764, 0.067, 15.641], [6.891, 0.264, 21.042], [5.143, 5.844, 22.859], [-0.127, 2.985, 20.844], [3.39, 1.735, 22.428], [2.067, 7.179, 17.665], [1.638, 0.595, 22.845], [4.962, 1.864, 17.863], [5.137, 3.032, 22.812], [1.764, 9.324, 19.24], [1.648, 8.288, 22.791], [3.407, 8.237, 20.839], [-0.116, 1.736, 22.427], [9.538, 6.448, 13.034], [3.398, 6.99, 22.427], [2.94, 2.872, 14.371], [8.644, 8.285, 22.805], [3.922, 5.814, 16.617], [1.644, 5.848, 22.851], [1.632, 3.035, 22.794], [5.144, 9.65, 21.323], [-0.01, 8.498, 18.632], [8.64, 0.59, 22.852], [3.393, 0.264, 21.033], [5.148, 8.286, 22.802], [6.751, 2.678, 18.7], [6.779, 8.44, 18.711], [5.143, 4.399, 21.335], [6.698, 9.398, 16.98], [3.155, 2.61, 18.817], [2.535, 0.754, 16.114], [4.091, 1.916, 15.819], [5.135, 0.59, 22.85], [1.481, 1.66, 18.902], [5.007, 7.027, 18.932], [6.887, 1.736, 22.435], [8.393, 1.646, 18.587], [8.639, 9.649, 21.326], [4.113, 8.724, 16.672], [8.646, 5.842, 22.856], [3.398, 2.986, 20.846], [-0.081, 4.141, 17.128], [3.395, 5.512, 21.043], [3.487, 8.374, 18.685], [5.11, 9.56, 19.22], [8.652, 4.151, 19.203], [5.107, 4.139, 19.197], [8.631, 3.033, 22.81], [6.886, 2.983, 20.85], [1.642, 9.654, 21.319], [8.618, 9.154, 19.193], [-0.11, 5.511, 21.042], [5.44, 5.498, 17.745], [-0.044, 9.446, 16.981], [-0.289, 2.522, 18.543], [-0.241, 1.67, 16.656], [10.093, 1.036, 14.064], [6.961, 4.016, 17.226], [1.928, 5.155, 17.26], [1.905, 4.332, 19.126], [-0.112, 8.235, 20.842], [6.896, 6.99, 22.434], [8.165, 6.941, 14.274], [6.897, 8.234, 20.844], [5.157, 0.245, 15.244], [8.942, 10.238, 13.16], [8.098, 2.736, 11.001], [0.327, 8.057, 13.426], [8.97, 8.675, 14.314], [6.675, 5.259, 11.478], [7.335, 3.677, 12.65], [2.599, 9.546, 11.646], [8.593, 5.486, 15.526], [5.526, 1.659, 12.357], [0.183, 5.236, 11.552], [0.311, 2.044, 12.515], [1.504, 8.823, 14.759], [3.02, 3.41, 16.988], [9.19, 3.024, 15.24], [10.04, 6.661, 18.169], [2.709, 7.606, 15.739]]}, "notes_on_the_results": {"known_limit": "Where our DFT code holds a lanthanide's 4f shell in the core, it uses pslibrary's PAW files with an added f projector. That projector was set by agreement with VASP, so a repeat in VASP isn't wholly independent. "}, "run_times": ["melt and quench of 2 cells with the learned potential PET-MAD, 64 runs (161 atoms): 2,188 to 4,863 s each on 4 vCPUs (AMD EPYC, Intel Xeon).", "r²SCAN relaxation in our DFT code, 128 runs (161 atoms): 121 to 919 s each on 16 vCPUs (AMD EPYC, Intel Xeon).", "HSE06 single point in our DFT code, 4 runs (161 atoms): 596 to 662 s each on 16 vCPUs (AMD EPYC)."]}